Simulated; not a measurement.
{"formula": "Zn2TeS", "space_group": "Cm", "property": "Seebeck coefficient against doping and temperature", "of": {"carriers": "electrons"}, "method": {"name": "Boltzmann equation at a constant relaxation time, on r²SCAN's bands with spin–orbit coupling", "program": "The DFT code and BoltzTraP2 26.3.1", "known_error": "In our only tests with gaps over 1 eV in r²SCAN, on three oxides and TiCoSb, whose gaps reach 2.2 eV, it fell short of all 14 measured coefficients, typically by a third."}, "notes": ["BoltzTraP2 interpolated the bands from 492 k-points that symmetry leaves distinct, and misses further points near the edges by about 1 meV.", "Each mass is that of one parabolic band with as many electrons and the same conductivity or Seebeck coefficient.", "The values without an axis are for grains of all orientations side by side. In so low a symmetry the axes are the conductivity's principal ones, which are found anew at each doping and temperature.", "While one sign of carrier conducts, the coefficient depends on how the relaxation time changes with energy, and not on its length. The second set of values has scattering in proportion to the density of states, which in doped crystals missed measurements by more, nearly always falling short, and sometimes had the wrong sign.", "Doping only moves the Fermi level in the static crystal's bands, which is crude at 10²¹ per cm³. Phonon drag and polarons are left out, and whether the crystal can be so doped or so heated isn't calculated.", "The remaining notes are on the crystal's structure and ground state.", "The gap in r²SCAN is typically 20 to 30% too narrow, by our tests."], "caution": "Some of these results are doubtful; see the notes after them.", "values": {"net_doping_per_cm3": [1e+18, 1e+19, 1e+20, 1e+21], "seebeck_coefficient_microvolt_per_K": {"300 K": [-259, -98, -28, null], "600 K": [-350, -168, -62, null], "900 K": [-411, -223, -100, null]}, "seebeck_coefficient_with_scattering_by_density_of_states_microvolt_per_K": {"300 K": [-208, -60, 3, null], "600 K": [-293, -115, 1, null], "900 K": [-344, -156, -12, null]}, "seebeck_coefficient_by_axis_microvolt_per_K": {"best conducting": {"300 K": [-259, -97, -31, null], "600 K": [-349, -167, -72, null], "900 K": [-416, -229, -118, null]}, "second": {"300 K": [-259, -98, -29, null], "600 K": [-351, -169, -64, null], "900 K": [-410, -222, -103, null]}, "third": {"300 K": [-259, -98, -25, null], "600 K": [-350, -168, -51, null], "900 K": [-408, -218, -77, null]}}, "conductivity_over_relaxation_time_1e18_per_ohm_m_s": {"300 K": [0.17, 1.6, 11, null], "600 K": [0.15, 1.5, 11, null], "900 K": [0.14, 1.3, 10, null]}, "conductivity_over_relaxation_time_by_axis_1e18_per_ohm_m_s": {"best conducting": {"300 K": [0.17, 1.6, 11, null], "600 K": [0.16, 1.5, 11, null], "900 K": [0.14, 1.4, 11, null]}, "second": {"300 K": [0.17, 1.6, 11, null], "600 K": [0.15, 1.5, 11, null], "900 K": [0.14, 1.4, 10, null]}, "third": {"300 K": [0.17, 1.5, 10, null], "600 K": [0.15, 1.4, 9.9, null], "900 K": [0.14, 1.3, 9.0, null]}}, "undoped_seebeck_coefficient_microvolt_per_K": {"900 K": -402}, "undoped_seebeck_coefficient_with_scattering_by_density_of_states_microvolt_per_K": {"900 K": -835}, "undoped_seebeck_coefficient_by_axis_microvolt_per_K": {"best conducting": {"900 K": 56}, "second": {"900 K": -748}, "third": {"900 K": -890}}, "undoped_conductivity_over_relaxation_time_1e18_per_ohm_m_s": {"900 K": 0.00038}, "undoped_conductivity_over_relaxation_time_by_axis_1e18_per_ohm_m_s": {"best conducting": {"900 K": 0.00054}, "second": {"900 K": 0.00031}, "third": {"900 K": 0.00028}}, "undoped_carriers_of_each_sign_per_cm3": {"900 K": 2000000000000000.0}, "fermi_level_above_the_conduction_band_bottom_eV": {"300 K": [-0.01, 0.1, 0.39, null], "600 K": [-0.08, 0.07, 0.37, null], "900 K": [-0.17, 0.03, 0.34, null]}, "conductivity_mass_in_electron_masses": {"300 K": [0.17, 0.18, 0.26, null], "600 K": [0.18, 0.19, 0.26, null], "900 K": [0.2, 0.21, 0.28, null]}, "seebeck_mass_in_electron_masses": {"300 K": [0.16, 0.16, 0.2, null], "600 K": [0.16, 0.17, 0.23, null], "900 K": [0.18, 0.18, 0.26, null]}, "highest_power_factor_over_relaxation_time_1e10_W_per_m_K2_s": {"300 K": 1.6, "600 K": 6.3, "900 K": 15}, "doping_at_that_power_factor_per_cm3": {"300 K": 5e+18, "600 K": 2e+20, "900 K": 2e+20}, "seebeck_coefficient_at_that_power_factor_microvolt_per_K": {"300 K": -136, "600 K": -60, "900 K": -89}, "with_a_coefficient_of_at_least_100_microvolt_per_K": {"highest_power_factor_over_relaxation_time_1e10_W_per_m_K2_s": {"600 K": 4.3, "900 K": 10}, "doping_at_that_power_factor_per_cm3": {"600 K": 2e+19, "900 K": 1e+20}, "seebeck_coefficient_at_that_power_factor_microvolt_per_K": {"600 K": -135, "900 K": -100}}, "gap_of_these_bands_eV": 1.52}, "structure": {"cell": {"a": 13.464, "b": 4.078, "c": 7.037, "beta": 100.39}, "sites": [["Zn", "2a", 0, 0, 0], ["Zn", "2a", 0.2278, 0, 0.748], ["Zn", "2a", 0.4718, 0, 0.4433], ["Zn", "2a", 0.7437, 0, 0.2031], ["Te", "2a", 0.4256, 0, 0.7915], ["Te", "2a", 0.6692, 0, 0.5256], ["S", "2a", 0.1784, 0, 0.0482], ["S", "2a", 0.921, 0, 0.275]], "relaxed_in": "r²SCAN", "starting_structure": "a calculated one from the Alexandria database"}, "ground_state": {"method": "r²SCAN", "program": "dft", "energy_above_hull_meV_per_atom": 50, "magnetic_order": "none"}, "notes_on_the_results": {"notes": ["The bands have a gap of 1.52 eV, against a gap of 1.62 eV without spin–orbit coupling.", "Within 0.3 eV of their bottom, the conduction bands have minima at Γ (one valley).", "The undoped values hang on the gap, and the coefficient above all on the assumption that electrons and holes have the same relaxation time. At 900 K they hold only for a perfect crystal, since a real one's defects can outnumber so few carriers. At 900 K the coefficient can be tens of μV/K off, since the sums count no state over 18 kT from the Fermi level. At 300 and 600 K the gap is too wide for the sums to give them.", "A null Seebeck coefficient at one doping is where the Fermi level would lie over 0.5 eV beyond the gap, which wasn't calculated.", "The highest power factor is sought among the dopings of 10¹⁷ to 10²¹ per cm³ that give the coefficient the carriers' own sign, and leave the Fermi level within 0.5 eV of the gap. At 600 and 900 K it is still rising at one of those limits. At 600 and 900 K its coefficient is under 100 μV/K in size, so the carriers' own conduction of heat would leave a poor thermoelectric."]}, "run_times": {"this_property": ["r²SCAN+SOC single point with band energies, 4 runs (8 atoms, 60 k-points): from 20 s (bands at 73 k-points) to 53 s (bands at 252 k-points) on 16 vCPUs (AMD EPYC), summing to 2.1 min.", "BoltzTraP2, band interpolation and Boltzmann transport (8 atoms, 12 bands, 492 irreducible k-points): 37 s on 4 vCPUs (AMD EPYC).", "BoltzTraP2, band interpolation and search for valleys (8 atoms, 12 bands, 492 irreducible k-points): 28 s on 4 vCPUs (AMD EPYC).", "Together these used 38 vCPU-minutes."]}}